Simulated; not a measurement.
{"formula": "Cs2NaNiF6", "space_group": "C2/m", "property": "a calculation that gave no result", "of": {"calculation": "magnetocrystalline anisotropy", "settings": {"functional": "r2SCAN", "self-consistent": false}}, "method": {"name": "magnetocrystalline anisotropy, for the crystal as relaxed in r²SCAN+U (U = 2.4 eV on Ni)", "program": "dft"}, "notes": ["The remaining notes are on the crystal's structure and ground state.", "In our tests on five chlorides and bromides, the gap in r²SCAN with a U was up to 1.5 eV too narrow. We have tested no fluoride, whose gap may be several eV too narrow.", "r²SCAN+U can choose the wrong magnetic order, or give one to a crystal that really has none.", "With a U, an order of the d orbitals can distort a crystal far more than it really does."], "caution": "The crystal's structure or ground state is in some doubt; see the notes after the results.", "structure": {"cell": {"a": 10.641, "b": 6.251, "c": 10.625, "beta": 109.97}, "sites": [["Cs", "4i", 0.1226, 0, 0.3836], ["Cs", "4i", 0.2855, 0, 0.8485], ["Na", "4i", 0.3997, 0, 0.2111], ["Ni", "2a", 0, 0, 0], ["Ni", "2d", 0, 0.5, 0.5], ["F", "4i", 0.1723, 0, 0.1063], ["F", "4i", 0.4009, 0, 0.6067], ["F", "8j", 0.0412, 0.2219, 0.8925], ["F", "8j", 0.113, 0.2877, 0.6165]], "relaxed_in": "r²SCAN+U (U = 2.4 eV on Ni)", "starting_structure": "a calculated one from the Open Quantum Materials Database"}, "ground_state": {"method": "r²SCAN+U", "program": "dft", "energy_above_hull_meV_per_atom": 0, "magnetic_order": "ferromagnetic", "kind_of_order_is_decided_in_this_method": false}, "notes_on_the_results": {"notes": ["The anisotropy is not settled, since second variation couldn't be solved, and self-consistent runs alone aren't made for an order of so low a symmetry. The finest k-mesh has 63 points, with a smearing of 0.05 eV.", "The remaining notes are on the crystal's structure and ground state.", "The crystal's relaxation began in space group R-3m with 20 atoms in the primitive cell, and didn't keep that symmetry.", "The magnetic order is undecided, since the lowest states are too close to rank with confidence.", "The gap depends on the order: in r²SCAN+U and on the same k-points, another state, with opposed spins and no net moment, has a gap that is 0.07 eV wider."]}, "run_times": {"this_calculation": ["r²SCAN single point with force-theorem magnetic anisotropy, stopped by an error (20 atoms, 30 k-points, spin-polarised): 52 s on 16 vCPUs (Intel Xeon).", "r²SCAN single point (20 atoms, 30 k-points, spin-polarised): 2.7 min on 4 vCPUs (Intel Xeon).", "r²SCAN single point (20 atoms, 63 k-points, spin-polarised): 79 s on 16 vCPUs (Intel Xeon).", "pymatgen, Ewald sums of magnetic dipoles: 1 s on 4 vCPUs (AMD EPYC).", "Together these used 46 vCPU-minutes."]}}